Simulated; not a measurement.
{"formula": "MgPd7Se2", "space_group": "I4/mmm", "property": "optical response and colour of a metal", "method": {"name": "r²SCAN", "program": "dft", "known_error": "In our tests on 21 metals, its reflectance near 633 nm missed the measured one by 4 percentage points in the median, but by 19 to 28 in copper, TiN and AuAl₂, and in an earlier test by 38 in VN."}, "notes": ["The spectrum is that of independent particles, without local fields or spin–orbit coupling. The free electrons' damping isn't calculated, but taken as 0.1 eV. The transitions between bands are smeared by 0.1 eV, and their lifetimes, which would smooth peaks and dips, are left out.", "A reflectance is a flat surface's at normal incidence, and the colour is that of its mirror reflection in daylight. They and ε are means over polarisations. The film is free-standing and has that mean ε, and the sunlight is AM1.5G. The sphere is far smaller than the wavelength, and a value for a range is a mean over photon energy.", "The lowest plasmon is taken as the first energy at which ε₁ rises through zero with an ε₂ under 2, or under 5 if that zero is sharp."], "values": {"unscreened_plasma_energy_of_free_electrons_eV": 3.9, "least_unscreened_plasma_energy_over_polarisations_eV": 3.74, "polarisation_of_plasmon_and_onset": "along c", "lowest_plasmon_eV": null, "interband_onset_eV": null, "reflectance_percent": {"450 nm": 52, "550 nm": 61, "633 nm": 61, "650 nm": 61}, "permittivity_at_633_nm": {"ε1": -6.4, "ε2": 23}, "interband_ε2": {"0.5 eV": 48, "0.75 eV": 37, "1 eV": 32, "1.25 eV": 36, "1.5 eV": 32, "2 eV": 22, "3 eV": 11, "5 eV": 4.8}, "plasmonic_quality_−ε1/ε2_at_633_nm": 0.28, "colour_CIELAB": {"L*": 82, "a*": -1, "b*": 6, "C*": 6}, "sunlight_absorbed_by_an_opaque_piece_percent": 39, "daylight_through_a_10_nm_film_percent": 24, "width_of_hyperbolic_range_eV": 0.0, "absorption_of_a_small_sphere_in_water_um2_per_um3": {"400 to 700 nm": 18, "700 to 1350 nm": 4.4}, "mean_interband_ε2_from_800_to_2500_nm": 36}, "structure": {"cell": {"a": 4.007, "c": 20.647}, "sites": [["Mg", "2a", 0, 0, 0], ["Pd", "2b", 0, 0, 0.5], ["Pd", "4d", 0, 0.5, 0.25], ["Pd", "8g", 0, 0.5, 0.094], ["Se", "4e", 0, 0, 0.3315]], "relaxed_in": "r²SCAN", "starting_structure": "a calculated one from the Alexandria database"}, "ground_state": {"method": "r²SCAN", "program": "dft", "energy_above_hull_meV_per_atom": 68, "magnetic_order": "none"}, "notes_on_the_results": {"notes": ["The free electrons' plasma energy is 3.90 eV (3.7 across c and 4.2 along c). The plasmon is given for light polarised along c, where the crystal conducts best. That polarisation's ε₁ first rises through zero at 1.00 eV, but with an ε₂ of 25 that is too damped to count as a plasmon. That polarisation has no plasmon up to 24 eV.", "For light polarised along c, the ε₂ of the transitions between bands is already over 1 at 0.3 eV, the lowest energy that is looked at, so no onset is given.", "At 633 nm, depending on the polarisation, it reflects 58% across c and 66% along c, a contrast of 8 points.", "The absorption of a small sphere of it in water has no strong, clear peak between 0.5 and 5 eV, but rises to 74 μm² per μm³ by 5 eV. The sphere's plasmon needs ε₁ near −3.5 and a small ε₂.", "From 5.05 eV to 5.67 eV, ε₁ is negative for one polarisation and positive for another, and that is the widest of several such stretches. But to count as hyperbolic it has to be larger in size than ε₂ in both, and no such range is 0.05 eV wide. Within that stretch it comes nearest at 5.30 eV, where ε is 0.65 + 4.2i across c and −0.71 + 4.6i along c."]}, "run_times": {"this_property": ["r²SCAN single point with independent-particle optics (10 atoms, 512 k-points, 171 bands, k·p interpolation between the k-points): 3.4 min on 4 vCPUs (Intel Xeon)."]}}